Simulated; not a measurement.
{"formula": "Y2Ru2Ge", "space_group": "C2/c", "property": "orbital make-up of the electronic states", "method": {"name": "r²SCAN, with Löwdin's projections of the states", "program": "our DFT code", "known_error": "In our tests on 61 crystals, our DFT code and VASP agreed within 0.05 eV on a centre and 1 point on a share nine times in ten, but another choice of orbitals often changes a share by 10 to 60% of itself, and typically moves a centre by 0.1 eV, or by 0.3 for an early metal's d and 0.7 for a metal's p."}, "notes": ["Our DFT code projects the states on free atoms' orbitals, made orthogonal by Löwdin's method, and our own script averages over energy, so counts and shares are approximate.", "A shell's centre is the mean energy of the middle 80% of its filled states, over all its element's atoms, and its marks are the means around their 10% and 90% points. Its count includes its share of the bonds, so a formally empty shell has one too.", "Energies are from the Fermi level, and states are counted down to −12 eV, or −17 for Y 4d, Ge 4s and Ge 4p. A shell may have gaps between its marks, so its centre is a mean and needn't be a level. Weight in a distant band can pull a mark far out, and the centre too.", "Densities of states are of both spins, and are converged to about 5%, except beside narrow peaks and in dips. Those at the Fermi level are averaged over about 0.1 eV, so beside a steep edge they take in its tail.", "The rest of the states lies in shells that aren't named, such as most elements' outer s, or in no orbital, as between the atoms. Most metals' empty p shells aren't projected on, so their neighbours' counts and shares take in part of that weight.", "The d shell of Y is wide enough to take in part of the neighbours' states, so its weight in the filled states and at the Fermi level can be too high."], "structure": {"cell": {"a": 9.867, "b": 5.462, "c": 7.679, "beta": 103.94}, "sites": [["Y", "8f", 0.1428, 0.1528, 0.1437], ["Ru", "8f", 0.1388, 0.3464, 0.511], ["Ge", "4e", 0, 0.6147, 0.25]], "relaxed_in": "r²SCAN", "starting_structure": "a calculated one from the Alexandria database"}, "values": {"filled_shells": {"Y 4d": {"electrons_per_atom": 1.9, "centre_eV": -2.24, "lower_mark_eV": -5.1, "upper_mark_eV": -0.5}, "Ru 4d": {"electrons_per_atom": 7.5, "centre_eV": -2.14, "lower_mark_eV": -3.8, "upper_mark_eV": -0.7}, "Ge 4s": {"electrons_per_atom": 1.4, "centre_eV": -9.12, "lower_mark_eV": -9.5, "upper_mark_eV": -5.2}, "Ge 4p": {"electrons_per_atom": 2.9, "centre_eV": -3.24, "lower_mark_eV": -4.7, "upper_mark_eV": -0.8}}, "states_at_the_fermi_level_per_eV_per_atom": 0.21, "mean_states_per_eV_per_atom_in_ranges_from_the_fermi_level": {"−1.5 to 0 eV": 0.91, "−0.3 to 0 eV": 0.47, "0 to 0.3 eV": 0.34, "0 to 1.5 eV": 0.73}, "shares_at_the_fermi_level_percent": {"Ru 4d": 32, "Y 4d": 32, "Ge 4p": 15, "Ge 4s": 2, "the rest": 19}, "states_at_the_fermi_level_per_eV_per_atom_of_its_element": {"Y 4d": 0.17, "Ru 4d": 0.17, "Ge 4s": 0.021, "Ge 4p": 0.15}}, "ground_state": {"method": "r²SCAN", "program": "our DFT code", "energy_above_hull_meV_per_atom": 60, "magnetic_order": "none"}, "notes_on_the_results": {"notes": ["Within 1.5 eV of the Fermi level the density of states, per eV and atom and averaged over about 0.1 eV, is highest (1.66) at the lower end of that range. Within 1.5 eV of the Fermi level it is lowest (0.21) at the Fermi level."]}, "run_times": {"this_property": ["Our DFT code, r²SCAN single point with density of states (10 atoms, 320 k-points, 1,764-point k-mesh for the density of states): 44 s on 16 vCPUs (AMD EPYC)."]}}